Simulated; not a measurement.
{"formula": "Cu4NiGe2S7", "space_group": "C2", "property": "magnetic ground state among collinear orders", "method": {"name": "r²SCAN", "program": "dft", "known_error": "On metals of V to Ni other than oxides and halides in our tests, it told rightly whether a magnet has a net moment or is an antiferromagnet in 82 of 96, made strong magnets' net moments 14% too large on average, and gave moments to 13 of 22 that have no magnetic order."}, "notes": ["The moments are spins alone, and a site's is that within a sphere whose radius is about 0.4 of its atom's shortest bond.", "A label such as Cu2 counts that element's sites, in the structure's order.", "r²SCAN can give a metal moments that are too large, or that the real one lacks, and can choose the wrong order."], "caution": "Some of these results are doubtful; see the notes after them.", "structure": {"cell": {"a": 11.813, "b": 5.216, "c": 8.294, "beta": 99.04}, "sites": [["Cu", "4c", 0.14, 0, 0.4286], ["Cu", "4c", 0.2041, 0.4965, 0.1426], ["Ni", "2a", 0, 0.9638, 0], ["Ge", "4c", 0.0776, 0.4753, 0.7199], ["S", "2b", 0, 0.7329, 0.5], ["S", "4c", 0.0651, 0.2354, 0.208], ["S", "4c", 0.1484, 0.7491, 0.921], ["S", "4c", 0.2183, 0.2456, 0.6426]], "relaxed_in": "r²SCAN", "starting_structure": "a calculated one from the Materials Project"}, "values": {"magnetic_order": "antiferromagnetic", "kind_of_order_is_decided_in_this_method": true, "net_moment_μB_per_formula_unit": 0.0, "site_moments_μB": {"Cu2": [0.05, -0.05], "Ni": [1.2, -1.2], "S2": [0.07, -0.07]}, "list_of_orders": [{"order": "the ground state's order (spins opposed in none of the Ni–Ni pairs at 5.22 Å, all at 6.46 Å and all at 8.29 Å)", "energy_meV_per_magnetic_atom": -11.1}, {"order": "spins opposed in none of the Ni–Ni pairs at 5.22 Å, all at 6.46 Å and none at 8.29 Å", "energy_meV_per_magnetic_atom": -9.4}, {"order": "spins opposed in none of the Ni–Ni pairs at 5.22 Å, none at 6.46 Å and all at 8.29 Å", "energy_meV_per_magnetic_atom": -8.5}, {"order": "spins opposed in all of the Ni–Ni pairs at 5.22 Å, half at 6.46 Å and none at 8.29 Å", "energy_meV_per_magnetic_atom": -8.0}, {"order": "parallel spins", "energy_meV_per_magnetic_atom": 0}]}, "ground_state": {"method": "r²SCAN", "program": "dft", "energy_above_hull_meV_per_atom": 9}, "notes_on_the_results": {"notes": ["By their coarse meshes of k-points, the list's energies can be several meV off.", "Spins are parallel out to 5.22 Å, and opposed in all of the Ni–Ni pairs at 6.46 Å and in all at 8.29 Å.", "This is the lowest state found from seven collinear starts. The list's distances and energies, per Ni, are from rougher runs with fewer k-points, on the structure relaxed from parallel spins. With the full k-points, and relaxed only where that promised a gain, this state lies 11.1 meV per Ni below parallel spins. Relaxing this order promised next to no gain, so its structure is the one to which the parallel start relaxed. The list leaves out further states, from −4.7 up.", "The ground state's bands, in r²SCAN, touch or overlap only slightly, and that functional can close a real gap."]}}